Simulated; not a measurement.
{"material": "La₀.₅Y₀.₅Ga₀.₇₅Lu₀.₂₅O₃/CaZr₀.₇₅Hf₀.₂₅O₃ on Sr₀.₅Ca₀.₅Hf₀.₅Sn₀.₅O₃(001)", "family": "junctions of perovskite oxides", "design": {"substrate": "Sr0.5Ca0.5Hf0.5Sn0.5O3", "face": "001", "first": "La0.5Y0.5Ga0.75Lu0.25O3", "second": "CaZr0.75Hf0.25O3"}, "junction": "La₀.₅Y₀.₅Ga₀.₇₅Lu₀.₂₅O₃/CaZr₀.₇₅Hf₀.₂₅O₃ on Sr₀.₅Ca₀.₅Hf₀.₅Sn₀.₅O₃(001)", "structure": "perovskite", "substrate": "Sr₀.₅Ca₀.₅Hf₀.₅Sn₀.₅O₃", "face": "(001)", "method": {"program": "dft", "version": "0.2.0 for most permittivities and relaxations of superlattices", "settings": "PAW at 520 eV. Each layer is relaxed in r²SCAN as a strained bulk crystal. Its band edges are those of a dielectric-dependent hybrid, which is PBE0 with its share of exact exchange set once to the inverse of the layer's electronic permittivity in r²SCAN. r²SCAN adds the shifts from a finer k-mesh and from spin–orbit coupling. The potentials at the atoms of an r²SCAN superlattice line up the two layers, whose middles are held while the interfaces relax, and the barriers are the mean of its two interfaces'."}, "check_against_measurements": {"summary": "The barrier for holes was compared with five measured junctions (Schafranek et al., 2011; Treske et al., 2015; Baniecki et al., 2017; Kim et al., 2019; Hoffmann et al., 2026), which are too few for a verdict. Two of the five are photoemission values that their authors think 0.3 and 0.4 eV too small, and two more junctions were left out since laboratories disagree. Its mean error was 0.58 eV in a value, more than the measured values' mean size of 0.34 eV, and 0.43 eV in a change between two junctions, which beats predicting no change (0.73 eV) only through one of the five. Two barriers calculated as 1.1 eV were measured as 0.16 and 0.30 eV, and one calculated as −0.54 eV as 0.15 eV. HSE06, which hadn't been chosen beforehand, did better on the same five, with 0.37 eV in a value and 0.16 eV in a change. The barrier for electrons did worse than predicting no change, with a mean error of 1.2 eV on six junctions, whose values were derived from valence offsets and gaps, or from tunnelling fits that their authors call underestimates (Kim et al., 2017 and 2019; Cho et al., 2021). Alloys and the gaps are unchecked.", "properties": {"barrier for holes": {"bar": "missed, with too few cases, an error in a change of 0.43 eV, against a bar of 0.35 and 0.73 for predicting no change, and an error in a value of 0.58 eV, against a bar of 0.17", "least_change_taken_as_resolved": "0.75 eV"}}, "failed": {"barrier for electrons": "an error in a change of 0.83 eV, against a bar of 0.13 and 0.27 for predicting no change"}}, "warnings": "An alloy is one small ordered cell, the interfaces are undoped, and the atoms don't vibrate. Whether a layer could be grown, or would relax its strain, separate or take another structure, is untested. Each bulk layer keeps a centre of inversion, so a ferroelectric is calculated unpolarised. The superlattice's free planes can polarise. In five junctions with a titanate, barring their moves in the plane changed the r²SCAN line-up by up to 0.05 eV. Relaxed in the DFT code's r²SCAN, eleven alloys' lattice constants lay from 0.1% below to 0.8% above the interpolated ones, so an alloy's strains can be out by that much. Two B cations in equal amounts are in rock-salt order, whose gap may be far from a random alloy's. The layers share an AO plane at one interface and a BO₂ plane at the other, and the barriers are the mean of the two. Those planes leave no charge even where the cations' valences differ, so any electron gas is left out.", "definitions": "The barrier for electrons is the second layer's conduction edge less the first's, and that for holes is the first's valence edge less the second's. Of the four methods, the last is the result, and the only one that the check against measurements speaks of. The substrate only sets the lattice in the plane. Strain is positive under tension, against a lattice that in an alloy is interpolated linearly between calculated ones.", "barriers_from_the_first_layer_into_the_second_eV": {"r²SCAN": {"electrons": -0.287, "holes": 0.475}, "HSE06": {"electrons": -0.178, "holes": 0.317}, "dielectric-dependent hybrid": {"electrons": -0.114, "holes": 0.379}, "that hybrid with spin–orbit coupling": {"electrons": -0.121, "holes": 0.496}}, "calculated_alignment": "staggered (type II)", "layers": [{"material": "La₀.₅Y₀.₅Ga₀.₇₅Lu₀.₂₅O₃", "is_an_ordered_model_of_an_alloy": true, "strains_along_the_cell_vectors_in_the_plane_percent": [2.6, 2.6], "principal_strains_in_the_plane_percent": [2.6, 2.6], "strain_along_the_growth_percent": -1.78, "mean_bonds_A": {"Ga–O": 2.028, "Lu–O": 2.178}, "warning": "The spin–orbit shift of a valence edge with Lu 4f in it is r²SCAN's, and is too large. In LaLuO₃ the DFT code gives 0.21 eV in r²SCAN, and 0.04 eV in the hybrid itself.", "mean_B_O_B_angles_degrees": {"in the plane": 148.6, "across the plane": 144.6}, "electronic_permittivity_r2scan": 4.41, "share_of_exact_exchange": 0.227, "orbitals_of_the_edges_r2scan": {"valence": {"O 2p": 0.785, "Ga 3d": 0.007, "Lu 4f": 0.172, "La 5p": 0.011, "La 5d": 0.007}, "conduction": {"O 2s": 0.254, "O 2p": 0.122, "Ga 4s": 0.325, "Lu 6s": 0.036, "La 5s": 0.01, "La 6s": 0.106, "La 5d": 0.022, "La 4f": 0.015, "Y 4s": 0.006, "Y 5s": 0.076, "Y 4d": 0.02}}, "gap_eV": {"r²SCAN": 4.367, "HSE06": 5.485, "dielectric-dependent hybrid": 5.987, "that hybrid with spin–orbit coupling": 5.853}, "structure_before_relaxing_A": {"symbols": ["O", "O", "O", "O", "O", "O", "O", "O", "O", "O", "O", "O", "Ga", "Ga", "Ga", "Lu", "La", "Y", "La", "Y"], "cell": [[5.684, 0.0, 0.0], [0.0, 5.684, 0.0], [0.0, 0.0, 7.714308]], "positions": [[1.2789, 1.5631, -0.192876], [4.1209, 1.2789, 0.192876], [1.5631, 4.4051, -0.192876], [4.4051, 4.1209, 0.192876], [0.284173, 0.0, 1.928577], [2.557827, 2.842, 1.928577], [1.2789, 1.5631, 4.05003], [4.1209, 1.2789, 3.664278], [1.5631, 4.4051, 4.05003], [4.4051, 4.1209, 3.664278], [-0.284173, 0.0, 5.785731], [3.126173, 2.842, 5.785731], [0.0, 0.0, 0.0], [2.842, 2.842, 0.0], [0.0, 0.0, 3.857154], [2.842, 2.842, 3.857154], [2.842, 0.0, 1.928577], [0.0, 2.842, 1.928577], [2.842, 0.0, 5.785731], [0.0, 2.842, 5.785731]]}, "structure_after_relaxing_A": {"symbols": ["O", "O", "O", "O", "O", "O", "O", "O", "O", "O", "O", "O", "Ga", "Ga", "Ga", "Lu", "La", "Y", "La", "Y"], "cell": [[5.684, 0.0, 0.0], [0.0, 5.684, 0.0], [0.033553, -0.103288, 7.694683]], "positions": [[1.167835, 1.598573, 7.278017], [4.065963, 1.202777, 0.401609], [1.65159, 4.377935, 7.293075], [4.549718, 3.98214, 0.416666], [0.523904, 0.244497, 1.881672], [2.216506, 2.940135, 1.794335], [1.025743, 1.651769, 4.270866], [4.06251, 1.006736, 3.503054], [1.655043, 4.573976, 4.191629], [4.69181, 3.928944, 3.423817], [5.193648, -0.347785, 5.813012], [3.501047, 2.640577, 5.900348], [0.0, -0.0, -0.0], [2.842, 2.842, 0.0], [0.016776, -0.051644, 3.847342], [2.858776, 2.790356, 3.847342], [2.90237, -0.270938, 1.872233], [-0.034192, 2.48907, 1.852511], [2.815183, 0.167651, 5.82245], [0.067745, 3.091642, 5.842172]]}}, {"material": "CaZr₀.₇₅Hf₀.₂₅O₃", "is_an_ordered_model_of_an_alloy": true, "strains_along_the_cell_vectors_in_the_plane_percent": [0.35, 0.35], "principal_strains_in_the_plane_percent": [0.35, 0.35], "strain_along_the_growth_percent": -0.25, "mean_bonds_A": {"Zr–O": 2.101, "Hf–O": 2.088}, "mean_B_O_B_angles_degrees": {"in the plane": 146.8, "across the plane": 144.3}, "electronic_permittivity_r2scan": 4.22, "share_of_exact_exchange": 0.237, "orbitals_of_the_edges_r2scan": {"valence": {"O 2p": 0.988, "Zr 4p": 0.007}, "conduction": {"O 2p": 0.032, "Zr 4d": 0.838, "Hf 5d": 0.128}}, "gap_eV": {"r²SCAN": 4.554, "HSE06": 5.624, "dielectric-dependent hybrid": 6.251, "that hybrid with spin–orbit coupling": 6.229}, "structure_before_relaxing_A": {"symbols": ["O", "O", "O", "O", "O", "O", "O", "O", "O", "O", "O", "O", "Zr", "Zr", "Zr", "Hf", "Ca", "Ca", "Ca", "Ca"], "cell": [[5.684, 0.0, 0.0], [0.0, 5.684, 0.0], [0.0, 0.0, 7.993077]], "positions": [[1.2789, 1.5631, -0.19983], [4.1209, 1.2789, 0.19983], [1.5631, 4.4051, -0.19983], [4.4051, 4.1209, 0.19983], [0.284196, 0.0, 1.998269], [2.557804, 2.842, 1.998269], [1.2789, 1.5631, 4.196368], [4.1209, 1.2789, 3.796709], [1.5631, 4.4051, 4.196368], [4.4051, 4.1209, 3.796709], [-0.284196, 0.0, 5.994808], [3.126196, 2.842, 5.994808], [0.0, 0.0, 0.0], [2.842, 2.842, 0.0], [0.0, 0.0, 3.996539], [2.842, 2.842, 3.996539], [2.842, 0.0, 1.998269], [0.0, 2.842, 1.998269], [2.842, 0.0, 5.994808], [0.0, 2.842, 5.994808]]}, "structure_after_relaxing_A": {"symbols": ["O", "O", "O", "O", "O", "O", "O", "O", "O", "O", "O", "O", "Zr", "Zr", "Zr", "Hf", "Ca", "Ca", "Ca", "Ca"], "cell": [[5.684, 0.0, 0.0], [-0.0, 5.684, 0.0], [0.00183, 0.006411, 7.990031]], "positions": [[1.133296, 1.715994, 7.540465], [3.973468, 1.132991, 0.447276], [1.712362, 4.55742, 7.542755], [4.552534, 3.974417, 0.449566], [0.604545, 0.230093, 1.998476], [2.243766, 3.06711, 2.007081], [1.150466, 1.706394, 4.438726], [3.978493, 1.151331, 3.552015], [1.707337, 4.53908, 4.438017], [4.535364, 3.984017, 3.551305], [5.081285, -0.223682, 5.991555], [3.442064, 2.623301, 5.98295], [0.0, 0.0, 0.0], [2.842, 2.842, -0.0], [0.000915, 0.003206, 3.995016], [2.842915, 2.845206, 3.995016], [2.902983, -0.258747, 2.004932], [-0.059324, 2.585621, 2.003776], [2.782847, 0.265159, 5.985099], [0.061155, 3.10479, 5.986256]]}}], "superlattice": {"thicknesses_A": {"CaZr₀.₇₅Hf₀.₂₅O₃": 22.0, "La₀.₅Y₀.₅Ga₀.₇₅Lu₀.₂₅O₃": 25.0}, "atoms_held": [1, 3, 6, 8, 11, 14, 17, 20, 23, 26, 29, 31, 34, 36, 39, 42, 45, 48, 51, 53, 56, 59, 63, 66, 70, 73, 76, 79, 82, 85, 89, 92, 95, 98, 102, 105, 108, 111, 115, 118], "structure_before_relaxing_A": {"symbols": ["O", "O", "O", "O", "O", "O", "O", "O", "O", "O", "O", "O", "O", "O", "O", "O", "O", "O", "O", "O", "O", "O", "O", "O", "O", "O", "O", "O", "O", "O", "O", "O", "O", "Zr", "Zr", "Zr", "Zr", "Zr", "Zr", "Zr", "Zr", "Hf", "Hf", "Hf", "Ca", "Ca", "Ca", "Ca", "Ca", "Ca", "Ca", "Ca", "Ca", "Ca", "Ca", "O", "O", "O", "O", "O", "O", "O", "O", "O", "O", "O", "O", "O", "O", "O", "O", "O", "O", "O", "O", "O", "O", "O", "O", "O", "O", "O", "O", "O", "O", "O", "O", "O", "O", "O", "O", "O", "O", "O", "Ga", "Ga", "Ga", "Ga", "Ga", "Ga", "Ga", "Ga", "Ga", "Ga", "Lu", "Lu", "Lu", "La", "La", "La", "Y", "Y", "Y", "La", "La", "La", "La", "Y", "Y", "Y"], "cell": [[5.684, 0.0, 0.0], [-0.0, 5.684, 0.0], [0.11408, -0.318056, 46.980305]], "positions": [[1.245546, 1.391527, 46.530739], [1.133296, 1.715994, 7.540465], [1.135126, 1.722405, 15.530496], [3.975298, 1.139402, 8.437307], [3.977128, 1.145813, 16.427338], [1.824612, 4.232953, 46.533029], [1.712362, 4.55742, 7.542755], [1.714192, 4.563831, 15.532786], [4.554364, 3.980828, 8.439597], [4.556194, 3.987239, 16.429628], [0.604545, 0.230093, 1.998476], [0.606375, 0.236504, 9.988507], [0.608205, 0.242915, 17.978538], [2.243766, 3.06711, 2.007081], [2.245596, 3.073521, 9.997112], [2.247426, 3.079932, 17.987143], [1.150466, 1.706394, 4.438726], [1.152296, 1.712805, 12.428757], [1.154126, 1.719216, 20.418788], [3.978493, 1.151331, 3.552015], [3.980323, 1.157742, 11.542046], [3.982153, 1.164153, 19.532077], [1.707337, 4.53908, 4.438017], [1.709167, 4.545491, 12.428048], [1.710997, 4.551902, 20.418079], [4.535364, 3.984017, 3.551305], [4.537194, 3.990428, 11.541336], [4.539024, 3.996839, 19.531367], [5.081285, 5.460318, 5.991555], [5.083115, 5.466729, 13.981586], [3.442064, 2.623301, 5.98295], [3.443894, 2.629712, 13.972981], [3.445724, 2.636123, 21.963012], [-0.0, -0.0, -0.0], [5.68583, 0.006411, 7.990031], [5.68766, 0.012822, 15.980062], [2.84383, 2.848411, 7.990031], [2.84566, 2.854822, 15.980062], [5.684915, 0.003206, 3.995016], [5.686745, 0.009617, 11.985047], [5.688575, 0.016028, 19.975078], [2.842915, 2.845206, 3.995016], [2.844745, 2.851617, 11.985047], [2.846575, 2.858028, 19.975078], [2.902983, 5.425253, 2.004932], [2.904813, 5.431664, 9.994963], [2.906643, 5.438075, 17.984994], [5.624676, 2.585621, 2.003776], [5.626506, 2.592032, 9.993807], [5.628336, 2.598443, 17.983838], [2.782847, 0.265159, 5.985099], [2.784677, 0.27157, 13.97513], [0.061155, 3.10479, 5.986256], [0.062985, 3.111201, 13.976287], [0.064815, 3.117612, 21.966318], [1.147703, 1.693669, 23.47959], [1.181256, 1.590381, 31.174273], [1.214809, 1.487093, 38.868956], [4.079384, 1.194585, 24.297865], [4.112937, 1.091297, 31.992548], [4.14649, 0.988009, 39.687231], [4.065963, 1.202777, 0.401609], [1.631458, 4.473031, 23.494648], [1.665011, 4.369743, 31.189331], [1.698564, 4.266455, 38.884014], [4.563139, 3.973948, 24.312922], [4.596692, 3.87066, 32.007605], [4.630245, 3.767372, 39.702288], [4.549718, 3.98214, 0.416666], [0.537325, 0.236305, 25.777928], [0.570878, 0.133017, 33.472611], [0.604431, 0.029729, 41.167294], [2.229927, 2.931943, 25.690591], [2.26348, 2.828655, 33.385274], [2.297033, 2.725367, 41.079957], [1.039164, 1.643577, 28.167122], [1.072717, 1.540289, 35.861805], [1.10627, 1.437001, 43.556488], [4.075931, 0.998544, 27.39931], [4.109484, 0.895256, 35.093993], [4.143037, 0.791968, 42.788676], [1.668464, 4.565784, 28.087885], [1.702017, 4.462496, 35.782568], [1.73557, 4.359208, 43.477251], [4.705231, 3.920752, 27.320073], [4.738784, 3.817464, 35.014756], [4.772337, 3.714176, 42.709439], [5.173516, 5.431311, 22.014585], [5.207069, 5.328023, 29.709268], [5.240622, 5.224735, 37.403951], [5.274175, 5.121447, 45.098634], [3.514468, 2.632385, 29.796604], [3.548021, 2.529097, 37.491287], [3.581574, 2.425809, 45.18597], [5.697421, -0.008192, 23.896256], [5.730974, -0.11148, 31.590939], [5.764527, -0.214768, 39.285622], [2.855421, 2.833808, 23.896256], [2.888974, 2.73052, 31.590939], [2.922527, 2.627232, 39.285622], [2.842, 2.842, -0.0], [5.714197, -0.059836, 27.743598], [5.74775, -0.163124, 35.438281], [5.781303, -0.266412, 43.132964], [2.872197, 2.782164, 27.743598], [2.90575, 2.678876, 35.438281], [2.939303, 2.575588, 43.132964], [2.915791, 5.40487, 25.768489], [2.949344, 5.301582, 33.463172], [2.982897, 5.198294, 41.157855], [5.663229, 2.480878, 25.748767], [5.696782, 2.37759, 33.44345], [5.730335, 2.274302, 41.138133], [2.795051, 0.262747, 22.024023], [2.828604, 0.159459, 29.718706], [2.862157, 0.056171, 37.413389], [2.89571, -0.047117, 45.108072], [0.081166, 3.08345, 29.738428], [0.114719, 2.980162, 37.433111], [0.148272, 2.876874, 45.127794]]}, "structure_after_relaxing_A": {"symbols": ["O", "O", "O", "O", "O", "O", "O", "O", "O", "O", "O", "O", "O", "O", "O", "O", "O", "O", "O", "O", "O", "O", "O", "O", "O", "O", "O", "O", "O", "O", "O", "O", "O", "Zr", "Zr", "Zr", "Zr", "Zr", "Zr", "Zr", "Zr", "Hf", "Hf", "Hf", "Ca", "Ca", "Ca", "Ca", "Ca", "Ca", "Ca", "Ca", "Ca", "Ca", "Ca", "O", "O", "O", "O", "O", "O", "O", "O", "O", "O", "O", "O", "O", "O", "O", "O", "O", "O", "O", "O", "O", "O", "O", "O", "O", "O", "O", "O", "O", "O", "O", "O", "O", "O", "O", "O", "O", "O", "O", "Ga", "Ga", "Ga", "Ga", "Ga", "Ga", "Ga", "Ga", "Ga", "Ga", "Lu", "Lu", "Lu", "La", "La", "La", "Y", "Y", "Y", "La", "La", "La", "La", "Y", "Y", "Y"], "cell": [[5.684, 0.0, 0.0], [0.0, 5.684, 0.0], [0.11408, -0.318056, 46.980305]], "positions": [[1.236744, 1.419541, 46.551854], [1.133296, 1.715994, 7.540465], [1.136938, 1.723801, 15.524846], [3.975298, 1.139402, 8.437307], [3.97821, 1.150403, 16.442037], [1.696968, 4.128993, 46.600978], [1.712362, 4.55742, 7.542755], [1.715635, 4.568056, 15.544703], [4.554364, 3.980828, 8.439597], [4.559409, 3.988914, 16.428839], [0.596895, 0.264931, 2.02797], [0.606375, 0.236504, 9.988507], [0.598095, 0.266588, 17.979475], [2.271289, 3.051348, 1.980151], [2.245596, 3.073521, 9.997112], [2.248189, 3.062032, 17.982816], [1.148371, 1.706609, 4.453073], [1.152296, 1.712805, 12.428757], [1.142358, 1.748452, 20.430738], [3.952844, 1.124814, 3.573753], [3.980323, 1.157742, 11.542046], [3.966714, 1.153727, 19.610802], [1.702432, 4.537447, 4.411682], [1.709167, 4.545491, 12.428048], [1.780148, 4.622331, 20.298514], [4.549165, 3.974899, 3.564125], [4.537194, 3.990428, 11.541336], [4.527419, 4.020124, 19.516709], [5.076042, 5.460849, 6.000604], [5.083115, 5.466729, 13.981586], [3.436584, 2.627833, 5.979138], [3.443894, 2.629712, 13.972981], [3.366647, 2.742621, 21.98049], [-0.068615, 0.037423, 0.112949], [5.68583, 0.006411, 7.990031], [5.685128, 0.018395, 15.978527], [2.84383, 2.848411, 7.990031], [2.848809, 2.85584, 15.976032], [5.668801, 0.018081, 4.020684], [5.686745, 0.009617, 11.985047], [5.699701, 0.005892, 19.973413], [2.841258, 2.837919, 3.972313], [2.844745, 2.851617, 11.985047], [2.836179, 2.866362, 19.968026], [2.876115, 5.40044, 2.015063], [2.904813, 5.431664, 9.994963], [2.897967, 5.437298, 18.000675], [5.641026, 2.657339, 1.963729], [5.626506, 2.592032, 9.993807], [5.633266, 2.60866, 17.986089], [2.775342, 0.268835, 5.971544], [2.784677, 0.27157, 13.97513], [0.056308, 3.105452, 5.981311], [0.062985, 3.111201, 13.976287], [0.035565, 3.033101, 22.213602], [1.271804, 1.570763, 23.543207], [1.181256, 1.590381, 31.174273], [1.212423, 1.488558, 38.878968], [4.137721, 1.209679, 24.242176], [4.112937, 1.091297, 31.992548], [4.147309, 0.981015, 39.686341], [3.906471, 1.172506, 0.432853], [1.680591, 4.464171, 23.543473], [1.665011, 4.369743, 31.189331], [1.698954, 4.264717, 38.888214], [4.555866, 3.969219, 24.305673], [4.596692, 3.87066, 32.007605], [4.633103, 3.764851, 39.698765], [4.453018, 4.034587, 0.459376], [0.525644, 0.204222, 25.80422], [0.570878, 0.133017, 33.472611], [0.609165, 0.020111, 41.167953], [2.245191, 2.919163, 25.693546], [2.26348, 2.828655, 33.385274], [2.307349, 2.725723, 41.091057], [1.03734, 1.642901, 28.160575], [1.072717, 1.540289, 35.861805], [1.132257, 1.413871, 43.560105], [4.077204, 0.993822, 27.390151], [4.109484, 0.895256, 35.093993], [4.14979, 0.788743, 42.779004], [1.674595, 4.562028, 28.09442], [1.702017, 4.462496, 35.782568], [1.725444, 4.335116, 43.508186], [4.716385, 3.904563, 27.331694], [4.738784, 3.817464, 35.014756], [4.793452, 3.688189, 42.695049], [5.243284, 5.477962, 22.001206], [5.207151, 5.327709, 29.709684], [5.240622, 5.224735, 37.403951], [5.254579, 5.135543, 45.039623], [3.516291, 2.627413, 29.798249], [3.548021, 2.529097, 37.491287], [3.604262, 2.429532, 45.224871], [5.735775, -0.068734, 23.915692], [5.730974, -0.11148, 31.590939], [5.763214, -0.220556, 39.282633], [2.84959, 2.824063, 23.869041], [2.888974, 2.73052, 31.590939], [2.924755, 2.626426, 39.289352], [2.842297, 2.873519, 0.129614], [5.714785, -0.073188, 27.746847], [5.74775, -0.163124, 35.438281], [5.778772, -0.278531, 43.110949], [2.876723, 2.78301, 27.740571], [2.90575, 2.678876, 35.438281], [2.963947, 2.574187, 43.156615], [2.91663, 5.414484, 25.747605], [2.949344, 5.301582, 33.463172], [2.984617, 5.195857, 41.161924], [5.67309, 2.455697, 25.771349], [5.696782, 2.37759, 33.44345], [5.741584, 2.270225, 41.119602], [2.821101, 0.234195, 22.070191], [2.82844, 0.159981, 29.715074], [2.862157, 0.056171, 37.413389], [2.871419, -0.026567, 45.145692], [0.082466, 3.081863, 29.732083], [0.114719, 2.980162, 37.433111], [0.166725, 2.866696, 45.059374]]}}, "run_times": ["r²SCAN relaxation of a strained layer in the DFT code, 4 runs (20 atoms): 52 to 163 s each on 16 vCPUs (Intel Xeon).", "r²SCAN bands and permittivity of a strained layer in the DFT code, 2 runs (20 atoms): 175 to 255 s each on 16 vCPUs (Intel Xeon).", "r²SCAN, HSE06, dielectric-dependent hybrid and spin–orbit levels of a strained layer in the DFT code, 2 runs (20 atoms): 205 to 354 s each on 16 vCPUs (Intel Xeon).", "r²SCAN relaxation of the superlattice (120 atoms): 378 s on 16 vCPUs (Intel Xeon)."]}